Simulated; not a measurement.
{"film": "amorphous In–Ga–Zn oxide (In:Ga:Zn = 3:1:1)", "defect": "one added H", "series": "Added H atoms in amorphous In–Ga–Zn oxide (In:Ga:Zn = 3:1:1), from site to site", "method": "Plane-wave PAW DFT in our DFT code, at the one k-point (¼, ¼, ¼) and at the film's own fixed lattice. r²SCAN found the structures, with the middle of a smooth cutoff at 330 eV in the searches and then at 540 eV. HSE06, DD-PBE0 and HISS are single points at those structures, at 510 eV. DD-PBE0 has 1/ε∞ = 0.26 of exact exchange, by the film's calculated ε∞, and HISS is a double range-separated hybrid. An even number of electrons was relaxed without spin, and then tested for a lower magnetic state in r²SCAN, but in the hybrids only at saddles with a narrow gap. \"HSE06, relaxed\" is no single point, but has each structure converged again in HSE06. At each charge DFT relaxed starting structures about the site, and for a full shell that stayed there a learned potential proposed more. The lowest form at the site was taken, which needn't be the lowest in the cell. Where hops were searched, it then settled, step by step, into any lower minimum that it reaches with its electrons kept, either over less than 0.2 eV or, if that minimum is no hop away, by a way no higher than its lowest hop. Values are for the settled form unless they say otherwise. H was searched throughout one sphere, of radius 3.5 Å about an O, so its forms lie at different places. At +1 it's a hydroxyl. At −1 it was searched as H⁻ on metal, and separately as a hydroxyl beside two electrons that metals trap within 4.2 Å of the H, and a level takes the lower of those in each method unless it says otherwise. That second search mostly began by drawing two metals together as the O between them made way. It had no learned potential, hops or settling, so how fast its form arises is unknown, and charge 0 wasn't started from it. A hop moves an O or H by over 1.5 Å to another site, or changes what an H is bonded to. It keeps any trapped electrons at every minimum and saddle on its way, and in r²SCAN has a barrier back of at least 0.15 eV. Its barrier is r²SCAN's highest saddle over the start, with no zero-point energy or correction for images. Where it has several, those within 0.1 eV of that one were tested too, and some lower ones, as where its prefactor is large. Its rate adds the waiting time over any of them that lengthens the wait by a quarter or more in some method. An untested one may still be the slowest. A rate is along that one way, and counts no time in any minimum but the start. A hop's end may fall further. A single hop may be undone, so these aren't the activation energies of diffusion. Climbing-image nudged elastic bands (NEBs) ran towards the likeliest neighbouring minima. A saddle was sought at each hump, and any that converged was relaxed down both sides, until saddles, or NEBs with no hump, joined the two ends, or a few rounds had run. The lowest hops found are given, with each sort of end in turn. Rates are from harmonic transition-state theory with quantum modes and no thermal expansion, times Skodje and Truhlar's tunnelling factor for a parabolic barrier. A prefactor is one saddle's rate divided by exp(−barrier/kT), so it includes the zero-point energy, which the barrier leaves out. Every method's rate has r²SCAN's prefactor, in which any other mode within 15 cm⁻¹ of zero counts as 15. The modes are the whole cell's, at the lower cutoff. Structures and charges are r²SCAN's. In, Ga and Zn count as bonded to O within 2.65, 2.35 and 2.5 Å, and to H within 2.45, 2.2 and 2.25. A bond to O is broken or made if it passes that by 0.15 Å on both sides. Coordinates are in Å from the O, the vacant site, the H or the middle of two H.", "film's_making": "The film is modelled by 8 cubic, periodic and stoichiometric cells of 168 atoms, with no surface and no hydrogen of their own. A learned potential cooled each from a melt, at 10 K/ps from 1,900 to 700 K, at no pressure. r²SCAN relaxed the cells to zero pressure, though a cube keeps a shear stress of about 1 GPa, and aged them: it put a vacancy (neutral, and +2) or a proton at each O, or a hydride beside each metal atom, relaxed, undid that and relaxed again, and kept any form that was over 0.04 eV lower with no O–O or metal–metal bond. A wider search can still find lower ones. A sputtered or ALD film isn't made so, and its structure may differ.", "known_errors": "At 34 sites r²SCAN's search was repeated with twice the effort and another seed. Of their 50 lowest barriers, 37 stayed within 0.05 eV. The rest moved by a median of 24%, and three several-fold, mostly as the defect began in another form. At the full cutoff and with opposite finite differences, 12 hops' r²SCAN prefactors moved by 0.08 of a decade (root mean square; 20%), but the harmonic approximation itself wasn't tested. Converged again in cells eight times as large, in r²SCAN at the lower cutoff, 61 barriers moved by 0.10 eV (root mean square; 12% of their mean), and most where the defect rearranges the film widely. Nine more had saddles whose filled level lay over r²SCAN's conduction edge or within 0.3 eV of it, and at least four of those ionised. Even with their electrons kept at the defect, the nine fell by 25% on average (17% in HSE06 at those structures), and two by over 75%. At the same structures, 31 r²SCAN barriers differed in VASP by 0.05 eV (root mean square; 6%). Against the RPA at the same structures, 36 barriers of defects with H were on average 12% lower in r²SCAN, and 7 to 8% in HSE06 and DD-PBE0, while HISS's scattered by 12%. For 24 of bare vacancies, the root mean square difference was 5% in HSE06 and DD-PBE0, 10% in r²SCAN and 14% in HISS. ", "lab_check": "We found no measurement of single hops in a film, or of H⁻'s, so only H⁺'s long-range diffusion was tested. For H⁺ in crystalline In₂O₃, HSE06's diffusivity at 450 °C was 6 times the measured one, within our bar of 30 times, but its activation energy was 44% (0.21 eV) too high, which misses our bar of 25%. In amorphous InGaZnO₄, HSE06's diffusivity (a geometric mean of eight cells) was off from four measured ones by a factor of 12 (from the logarithms' root mean square), within the bar of 30, being about 12 times too low at 100 °C and 19 times too high at 400. Its activation energy was 54% (0.44 eV) over the slope through those four, which misses the bar of 25%, and the other methods' were 46 to 68% over. The search was widened after the first comparison, in which HSE06 had a factor of 14 and 61%. The four are from one study, by way of a later paper's figure, of films rich in H whose ratio we took to be 1:1:1, and don't lie on one line: deuterium's slope up to 200 °C is 0.89 eV, and H's from 300 °C is 1.29. In crystalline ZnO, where we set no bar as measured slopes disagree, HSE06's diffusivity at 300 °C was about 85 times two measured ones, which traps may lower. Models of films' anneals and transistors' drift that were built on like calculations have missed their tests against measurements.", "cell": {"atoms": "In42 Ga14 Zn14 O98", "side_Å": 13.07, "film's_density_g/cm³": 6.27}, "site": "cell 5, site 126, an O that was chosen at random, apart from its cell's others", "charges": [{"charge": "+1", "start": {"hydrogen_is": "a hydroxyl", "hydrogen": [{"nearest_O_Å": 0.994, "next_O_Å": 1.65, "between_those_O_Å": 2.64, "nearest_O's_metals": "In at 2.18 Å (6 O), In at 2.21 Å (6 O), In at 2.44 Å (6 O)", "Bader_charge_e": 0.59}]}, "search": "16 relaxations at neighbouring places, 22 NEBs and 26 saddles", "hops": [{"hop": "the proton moves to another O", "saddles_on_the_way": 2, "H_moves_Å": [4.13], "film's_change": {"furthest_move": "O by 0.77 Å", "move_over_0.5_Å": "2 O", "bonds_made": "1 Ga–O"}, "saddle": {"its_unstable_mode_moves_most": "H", "hydrogen": [{"nearest_O_Å": 0.972, "next_O_Å": 2.04, "between_those_O_Å": 2.75, "nearest_O's_metals": "Ga at 1.87 Å (4 O), In at 2.13 Å (5 O)", "Bader_charge_e": 0.58}], "atoms_within_3.5_Å_of_the_moving_H_xyz": "H 0.00 0.00 0.00; O -0.35 -0.09 0.90; O 1.09 -1.33 -1.09; Ga -1.66 -1.39 0.55; O -1.25 1.26 -1.54; In 0.54 0.24 -2.44; In 2.48 -0.57 0.26; In 0.42 1.53 2.03; O 1.93 1.39 -1.18; O -1.53 -2.15 -1.07; O 2.29 0.78 1.81; O -3.25 -0.53 0.21; O -1.32 -2.56 1.87; O -0.24 3.22 1.18; Ga -3.07 1.03 -1.16", "imaginary_wavenumber_cm⁻¹": 342}, "end": {"hydrogen_is": "a hydroxyl", "hydrogen": [{"nearest_O_Å": 1.017, "next_O_Å": 1.57, "between_those_O_Å": 2.57, "nearest_O's_metals": "Ga at 1.88 Å (4 O), In at 2.13 Å (5 O)", "Bader_charge_e": 0.62}]}, "end_over_the_start_eV": {"r²SCAN": 0.54, "HSE06": 0.51, "DD-PBE0": 0.52, "HISS": 0.55, "HSE06, relaxed": 0.52}, "barrier_eV": {"r²SCAN": 0.84, "HSE06": 0.84, "DD-PBE0": 0.85, "HISS": 0.9, "HSE06, relaxed": 0.84}, "barrier's_range_across_methods": {"eV": 0.07, "percent_of_their_mean": 8}, "zero-point_change_eV": -0.04, "rates": {"100 °C": {"prefactor_THz": 40.0, "log10_of_the_rate_per_second": {"r²SCAN": 2.3, "HSE06": 2.2, "DD-PBE0": 2.2, "HISS": 1.4, "HSE06, relaxed": 2.3}, "range_in_decades": 0.9, "H's_rate_over_D's": 1.3}, "250 °C": {"prefactor_THz": 37.0, "log10_of_the_rate_per_second": {"r²SCAN": 5.5, "HSE06": 5.5, "DD-PBE0": 5.4, "HISS": 4.9, "HSE06, relaxed": 5.5}, "range_in_decades": 0.6, "H's_rate_over_D's": 1.2}, "400 °C": {"prefactor_THz": 37.0, "log10_of_the_rate_per_second": {"r²SCAN": 7.3, "HSE06": 7.3, "DD-PBE0": 7.2, "HISS": 6.8, "HSE06, relaxed": 7.3}, "range_in_decades": 0.5, "H's_rate_over_D's": 1.2}}}, {"hop": "the proton moves to another O", "saddles_on_the_way": 1, "H_moves_Å": [1.84], "film's_change": {"furthest_move": "O by 0.69 Å", "move_over_0.5_Å": "1 O and 1 Ga", "bonds_broken": "1 Ga–O", "bonds_made": "1 Ga–O"}, "saddle": {"its_unstable_mode_moves_most": "H", "hydrogen": [{"nearest_O_Å": 1.204, "next_O_Å": 1.26, "between_those_O_Å": 2.41, "nearest_O's_metals": "In at 2.20 Å (6 O), In at 2.22 Å (7 O), In at 2.34 Å (6 O)", "Bader_charge_e": 0.59}], "atoms_within_3.5_Å_of_the_moving_H_xyz": "H 0.00 0.00 0.00; O -0.16 0.64 -1.01; O 0.45 -0.22 1.16; In 0.83 1.92 0.51; In -1.52 -0.73 -2.06; In -1.11 -0.05 2.52; O -1.59 1.92 1.20; O -0.84 -2.54 -1.20; Ga 0.98 -2.24 -1.74; O 2.26 -0.85 -1.83; O -2.88 0.63 -1.15; In 1.09 -2.57 1.84; Ga -3.13 1.10 0.59; In 3.37 0.23 -0.55; O 1.71 -2.96 -0.08; In -1.17 2.44 -2.10; O 2.99 1.10 1.38", "imaginary_wavenumber_cm⁻¹": 1054}, "end": {"hydrogen_is": "a hydroxyl", "hydrogen": [{"nearest_O_Å": 0.973, "next_O_Å": 2.19, "between_those_O_Å": 2.8, "nearest_O's_metals": "In at 2.13 Å (5 O), In at 2.30 Å (6 O)", "Bader_charge_e": 0.57}]}, "end_over_the_start_eV": {"r²SCAN": 0.53, "HSE06": 0.57, "DD-PBE0": 0.57, "HISS": 0.61, "HSE06, relaxed": 0.56}, "barrier_eV": {"r²SCAN": 0.94, "HSE06": 1.09, "DD-PBE0": 1.11, "HISS": 1.35, "HSE06, relaxed": 1.06}, "barrier's_range_across_methods": {"eV": 0.4, "percent_of_their_mean": 36}, "zero-point_change_eV": -0.21, "rates": {"100 °C": {"prefactor_THz": 56000.0, "log10_of_the_rate_per_second": {"r²SCAN": 4.0, "HSE06": 2.0, "DD-PBE0": 1.7, "HISS": -1.4, "HSE06, relaxed": 2.4}, "range_in_decades": 5.4, "H's_rate_over_D's": 5.3}, "250 °C": {"prefactor_THz": 11000.0, "log10_of_the_rate_per_second": {"r²SCAN": 6.9, "HSE06": 5.5, "DD-PBE0": 5.3, "HISS": 3.1, "HSE06, relaxed": 5.8}, "range_in_decades": 3.9, "H's_rate_over_D's": 3.1}, "400 °C": {"prefactor_THz": 4900.0, "log10_of_the_rate_per_second": {"r²SCAN": 8.6, "HSE06": 7.5, "DD-PBE0": 7.3, "HISS": 5.6, "HSE06, relaxed": 7.7}, "range_in_decades": 3.0, "H's_rate_over_D's": 2.4}}, "notes": ["Its prefactor is unusually large, as the modes are much softer at the saddle. The harmonic rate may be too high."]}, {"hop": "the proton moves to another O", "saddles_on_the_way": 1, "H_moves_Å": [3.43], "film's_change": {"furthest_move": "O by 0.59 Å", "move_over_0.5_Å": "1 O"}, "saddle": {"its_unstable_mode_moves_most": "H", "hydrogen": [{"nearest_O_Å": 1.198, "next_O_Å": 1.26, "between_those_O_Å": 2.4, "nearest_O's_metals": "In at 2.10 Å (6 O), In at 2.26 Å (7 O), In at 2.32 Å (6 O)", "Bader_charge_e": 0.59}], "atoms_within_3.5_Å_of_the_moving_H_xyz": "H 0.00 0.00 0.00; O 0.13 1.09 -0.49; O -0.31 -1.22 0.01; In -1.32 -0.34 -1.63; Ga 1.19 -1.84 -0.91; O 1.07 0.51 2.30; In 0.95 2.26 1.04; O 0.36 -0.99 -2.65; O -2.63 1.00 -0.63; O 2.55 -0.59 -1.21; Zn 1.65 0.54 -2.57; O -1.30 2.21 1.80; In -0.80 0.23 3.14; Ga -2.78 1.32 1.15; In -0.92 2.76 -1.59; O 1.97 -2.74 0.59", "imaginary_wavenumber_cm⁻¹": 992}, "end": {"hydrogen_is": "a hydroxyl", "hydrogen": [{"nearest_O_Å": 0.972, "next_O_Å": 2.3, "between_those_O_Å": 2.85, "nearest_O's_metals": "Ga at 2.05 Å (5 O), In at 2.20 Å (6 O), In at 2.39 Å (6 O)", "Bader_charge_e": 0.61}]}, "end_over_the_start_eV": {"r²SCAN": -0.1, "HSE06": -0.06, "DD-PBE0": -0.06, "HISS": -0.07, "HSE06, relaxed": -0.06}, "barrier_eV": {"r²SCAN": 0.98, "HSE06": 1.03, "DD-PBE0": 1.04, "HISS": 1.17, "HSE06, relaxed": 1.02}, "barrier's_range_across_methods": {"eV": 0.2, "percent_of_their_mean": 19}, "zero-point_change_eV": -0.12, "rates": {"100 °C": {"prefactor_THz": 260.0, "log10_of_the_rate_per_second": {"r²SCAN": 1.2, "HSE06": 0.5, "DD-PBE0": 0.3, "HISS": -1.4, "HSE06, relaxed": 0.6}, "range_in_decades": 2.6, "H's_rate_over_D's": 4.7}, "250 °C": {"prefactor_THz": 70.0, "log10_of_the_rate_per_second": {"r²SCAN": 4.4, "HSE06": 3.9, "DD-PBE0": 3.8, "HISS": 2.6, "HSE06, relaxed": 4.0}, "range_in_decades": 1.9, "H's_rate_over_D's": 2.9}, "400 °C": {"prefactor_THz": 37.0, "log10_of_the_rate_per_second": {"r²SCAN": 6.3, "HSE06": 5.9, "DD-PBE0": 5.7, "HISS": 4.8, "HSE06, relaxed": 5.9}, "range_in_decades": 1.5, "H's_rate_over_D's": 2.3}}}]}, {"charge": "−1", "start": {"hydrogen_is": "H on metal", "hydrogen": [{"nearest_O_Å": 2.51, "its_metals": "In at 1.90 Å (5 O), In at 2.00 Å (5 O)", "Bader_charge_e": -0.44}]}, "search": "42 relaxations at neighbouring places, 24 NEBs and 36 saddles", "ionising": "It can give electrons to the conduction band, as it becomes a hydroxyl. In r²SCAN the lowest such way found has its top 0.88 eV over the start. That is only an upper bound, and has no rate, since the band lies well over its true edge at this k-point.", "hops": [{"hop": "H moves among the metals", "saddles_on_the_way": 3, "at_the_highest": "a rearrangement on the way", "H_moves_Å": [3.05], "film's_change": {"furthest_move": "O by 0.67 Å", "move_over_0.5_Å": "3 O and 1 Zn", "bonds_broken": "2 In–O and 1 Zn–O"}, "saddle": {"its_unstable_mode_moves_most": "H", "hydrogen": [{"nearest_O_Å": 2.583, "its_metals": "In at 1.84 Å (4 O)", "Bader_charge_e": -0.42}], "atoms_within_3.5_Å_of_the_moving_H_xyz": "H 0.00 0.00 0.00; In -0.18 1.01 1.53; O 0.00 -1.32 -2.22; O 1.64 1.83 0.86; O 0.44 -0.97 2.39; In 1.97 -1.42 1.00; O -2.24 1.32 1.19; In -0.65 0.60 -2.79; O 2.52 -1.64 -0.97; O 0.56 2.23 -2.21; Ga -2.24 2.42 -0.25; O -2.22 1.63 -1.88; O -1.06 -3.17 0.00; Ga 1.82 -0.94 -2.67", "imaginary_wavenumber_cm⁻¹": 153}, "end": {"hydrogen_is": "H on metal", "hydrogen": [{"nearest_O_Å": 2.494, "its_metals": "In at 1.86 Å (4 O), In at 2.07 Å (4 O)", "Bader_charge_e": -0.41}]}, "end_over_the_start_eV": {"r²SCAN": 0.06, "HSE06": -0.04, "DD-PBE0": -0.05, "HISS": -0.17, "HSE06, relaxed": -0.04}, "barrier_eV": {"r²SCAN": 0.24, "HSE06": 0.18, "DD-PBE0": 0.18, "HISS": 0.08, "HSE06, relaxed": 0.18}, "barrier's_range_across_methods": {"eV": 0.15, "percent_of_their_mean": 88}, "zero-point_change_eV": -0.01, "other_saddles_that_slow_it": [{"over_r²SCAN's_highest_eV": {"r²SCAN": -0.1, "HSE06": -0.05, "DD-PBE0": -0.04, "HISS": 0.04}, "imaginary_wavenumber_cm⁻¹": 72, "zero-point_change_eV": -0.02, "prefactor_THz": {"100 °C": 7.5, "250 °C": 7.1, "400 °C": 6.9}}, {"over_r²SCAN's_highest_eV": {"r²SCAN": -0.11, "HSE06": -0.11, "DD-PBE0": -0.11, "HISS": -0.06}, "imaginary_wavenumber_cm⁻¹": 101, "zero-point_change_eV": -0.01, "prefactor_THz": {"100 °C": 4.3, "250 °C": 4.2, "400 °C": 4.1}}], "rates": {"100 °C": {"prefactor_THz": 15.0, "log10_of_the_rate_per_second": {"r²SCAN": 9.9, "HSE06": 10.5, "DD-PBE0": 10.5, "HISS": 11.2, "HSE06, relaxed": 10.5}, "range_in_decades": 1.2, "H's_rate_over_D's": 1.3}, "250 °C": {"prefactor_THz": 15.0, "log10_of_the_rate_per_second": {"r²SCAN": 10.7, "HSE06": 11.1, "DD-PBE0": 11.1, "HISS": 11.5, "HSE06, relaxed": 11.1}, "range_in_decades": 0.8, "H's_rate_over_D's": 1.1}, "400 °C": {"prefactor_THz": 15.0, "log10_of_the_rate_per_second": {"r²SCAN": 11.1, "HSE06": 11.4, "DD-PBE0": 11.4, "HSE06, relaxed": 11.4}, "range_in_decades": 0.3, "H's_rate_over_D's": 1.1}}, "notes": ["No rate is given where the highest saddle counted, with its zero-point energy, is under 2kT, or where it would pass kT/h, as the theory then fails.", "Its rates, and H's over D's (in r²SCAN), count the other saddles given too, while the barrier and the prefactor beside them are those of r²SCAN's highest alone. A height over it is from single points at both saddles, as the search left them, with spin tested only at a narrow gap. Relaxed HSE06 takes HSE06's."]}, {"hop": "H moves among the metals", "saddles_on_the_way": 1, "H_moves_Å": [3.59], "film's_change": {"furthest_move": "O by 2.07 Å", "move_over_0.5_Å": "2 O and 1 Ga", "bonds_broken": "2 In–O, 1 Ga–O and 1 Zn–O", "bonds_made": "1 In–O and 1 Ga–O"}, "saddle": {"its_unstable_mode_moves_most": "H", "hydrogen": [{"nearest_O_Å": 2.286, "its_metals": "Zn at 2.01 Å (4 O), In at 2.04 Å (6 O), In at 2.33 Å (5 O)", "Bader_charge_e": -0.49}], "atoms_within_3.5_Å_of_the_moving_H_xyz": "H 0.00 0.00 0.00; Zn 0.24 -1.02 1.72; In -1.80 0.95 0.01; Ga 1.48 1.55 0.52; O -1.18 0.01 -1.96; In 0.03 -1.80 -1.48; O 1.71 0.22 1.74; O -1.54 -0.21 1.93; O 0.17 -2.44 0.46; O -0.10 2.49 0.38; O 1.74 1.44 -1.28; In 0.36 1.19 -2.85; O 1.30 -0.81 -2.89", "imaginary_wavenumber_cm⁻¹": 71}, "end": {"hydrogen_is": "H on metal", "hydrogen": [{"nearest_O_Å": 2.521, "its_metals": "Ga at 1.82 Å (4 O), In at 1.89 Å (5 O), In at 2.42 Å (5 O)", "Bader_charge_e": -0.49}]}, "end_over_the_start_eV": {"r²SCAN": -0.11, "HSE06": -0.11, "DD-PBE0": -0.11, "HISS": -0.13, "HSE06, relaxed": -0.11}, "barrier_eV": {"r²SCAN": 0.56, "HSE06": 0.51, "DD-PBE0": 0.51, "HISS": 0.5, "HSE06, relaxed": 0.52}, "barrier's_range_across_methods": {"eV": 0.06, "percent_of_their_mean": 11}, "zero-point_change_eV": -0.01, "rates": {"100 °C": {"prefactor_THz": 17.0, "log10_of_the_rate_per_second": {"r²SCAN": 5.7, "HSE06": 6.3, "DD-PBE0": 6.3, "HISS": 6.4, "HSE06, relaxed": 6.3}, "range_in_decades": 0.8, "H's_rate_over_D's": 1.1}, "250 °C": {"prefactor_THz": 17.0, "log10_of_the_rate_per_second": {"r²SCAN": 7.8, "HSE06": 8.3, "DD-PBE0": 8.3, "HISS": 8.4, "HSE06, relaxed": 8.3}, "range_in_decades": 0.5, "H's_rate_over_D's": 1.1}, "400 °C": {"prefactor_THz": 17.0, "log10_of_the_rate_per_second": {"r²SCAN": 9.0, "HSE06": 9.4, "DD-PBE0": 9.4, "HISS": 9.5, "HSE06, relaxed": 9.4}, "range_in_decades": 0.4, "H's_rate_over_D's": 1.1}}}], "notes": ["It also shifts to and from a neighbouring place, over less than 0.2 eV and with too low a barrier back to count as a hop."]}], "note_on_the_runs": "A run of rough relaxations has up to four, with the time of all and the steps of the longest.", "run_times": ["rough r²SCAN relaxations of a search, in our DFT code, 16 runs (169 atoms): 178 to 1,168 s each on 8 vCPUs (AMD EPYC, Intel Xeon).", "rough r²SCAN bands, with their saddles and descents, in our DFT code, 46 runs (169 atoms): 175 to 4,511 s each on 8 vCPUs (AMD EPYC).", "r²SCAN saddle search and single point, in our DFT code, 6 runs (169 atoms): 293 to 558 s each on 8 vCPUs (AMD EPYC, Intel Xeon).", "single points in HSE06, DD-PBE0, HISS, with the search for lower states, in our DFT code, 10 runs (169 atoms): 37 to 55 s each on one H200.", "HSE06 saddle search and single point, in our DFT code, 5 runs (169 atoms): 28 to 50 s each on one H200.", "r²SCAN relaxation and single point, in our DFT code, 5 runs (169 atoms): 249 to 297 s each on 8 vCPUs (AMD EPYC).", "HSE06 relaxation and single point, in our DFT code, 5 runs (169 atoms): 21 to 27 s each on one H200.", "the whole cell's rough r²SCAN force constants, by finite differences, in our DFT code, 7 runs (169 atoms): 168 to 251 s each on one H200.", "the whole cell's rough r²SCAN force constants, by finite differences, in our DFT code, 2 runs (169 atoms): 194 to 219 s each on one H100.", "single points in r²SCAN, HSE06, DD-PBE0, HISS, with the search for lower states, in our DFT code, 3 runs (169 atoms): 43 to 68 s each on one H100."]}